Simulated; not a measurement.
{"formula": "TiPt2Zn2", "space_group": "Cmmm", "property": "orbital make-up of the electronic states", "method": {"name": "r²SCAN, with Löwdin's projections of the states", "program": "our DFT code", "known_error": "In our tests on 61 crystals, our DFT code and VASP agreed within 0.05 eV on a centre and 1 point on a share nine times in ten, but another choice of orbitals often changes a share by 10 to 60% of itself, and typically moves a centre by 0.1 eV, or by 0.3 for an early metal's d and 0.7 for a metal's p."}, "notes": ["Our DFT code projects the states on free atoms' orbitals, made orthogonal by Löwdin's method, and our own script averages over energy, so counts and shares are approximate.", "A shell's centre is the mean energy of the middle 80% of its filled states, over all its element's atoms, and its marks are the means around their 10% and 90% points. Its count includes its share of the bonds, so a formally empty shell has one too.", "In our tests against measurement (in arXiv:1505.05245 and arXiv:2007.11150), r²SCAN put the d states of Zn and Cd 1.6 to 3.2 eV too high.", "Energies are from the Fermi level, and states are counted down to −12 eV, or −17 for Ti 3d and Zn 3d. A shell may have gaps between its marks, so its centre is a mean and needn't be a level. Weight in a distant band can pull a mark far out, and the centre too.", "Densities of states are of both spins, and are converged to about 5%, except beside narrow peaks and in dips. Those at the Fermi level are averaged over about 0.1 eV, so beside a steep edge they take in its tail.", "The rest of the states lies in shells that aren't named, such as most elements' outer s, or in no orbital, as between the atoms. Most metals' empty p shells aren't projected on, so their neighbours' counts and shares take in part of that weight.", "These states are calculated without spin–orbit coupling, which would split Pt 5d."], "values": {"filled_shells": {"Ti 3d": {"electrons_per_atom": 2.9, "centre_eV": -2.23, "lower_mark_eV": -5.4, "upper_mark_eV": -0.2}, "Pt 5d": {"electrons_per_atom": 9.1, "centre_eV": -3.85, "lower_mark_eV": -5.9, "upper_mark_eV": -2.0}, "Zn 3d": {"electrons_per_atom": 10.0, "centre_eV": -7.84, "lower_mark_eV": -8.4, "upper_mark_eV": -7.0}}, "states_at_the_fermi_level_per_eV_per_atom": 0.39, "mean_states_per_eV_per_atom_in_ranges_from_the_fermi_level": {"−1.5 to 0 eV": 0.44, "−0.3 to 0 eV": 0.44, "0 to 0.3 eV": 0.38, "0 to 1.5 eV": 0.61}, "shares_at_the_fermi_level_percent": {"Ti 3d": 56, "Pt 5d": 18, "Zn 3d": 1, "the rest": 25}, "states_at_the_fermi_level_per_eV_per_atom_of_its_element": {"Ti 3d": 1.12, "Pt 5d": 0.18, "Zn 3d": 0.006}}, "structure": {"cell": {"a": 3.893, "b": 13.642, "c": 2.749}, "sites": [["Ti", "2a", 0, 0, 0], ["Pt", "4j", 0, 0.3928, 0.5], ["Zn", "4i", 0, 0.1965, 0]], "relaxed_in": "r²SCAN", "starting_structure": "a calculated one from the Alexandria database"}, "ground_state": {"method": "r²SCAN", "program": "our DFT code", "energy_above_hull_meV_per_atom": 95, "magnetic_order": "none"}, "notes_on_the_results": {"notes": ["Within 1.5 eV of the Fermi level the density of states, per eV and atom and averaged over about 0.1 eV, is highest (0.90) at +0.95 eV. Within 1.5 eV of the Fermi level it is lowest (0.38) at +0.25 eV."]}, "run_times": {"this_property": ["Our DFT code, r²SCAN single point with density of states (5 atoms, 1,300 k-points, 7,776-point k-mesh for the density of states): 41 s on 16 vCPUs (Intel Xeon)."]}}